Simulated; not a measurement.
{"formula": "Ta4Nb3Rh", "space_group": "P4/mmm", "property": "plasma frequency and Fermi velocity", "method": {"name": "r²SCAN", "program": "The DFT code and BoltzTraP2 26.3.1", "known_error": "In our tests on 28 metals, its plasma frequencies missed the measured ones by 13% in the median and were mostly too high, most of all in the magnets Fe and FeSn, at 1.7 and 2.6 times the measured."}, "notes": ["BoltzTraP2 interpolated the bands from 900 irreducible k-points. The sums over the Fermi surface are at 300 K, without spin–orbit coupling. The plasma frequency is Drude's, unscreened. All electrons are taken to have one mean free path λ, which isn't calculated. Correlations that make electrons heavier are left out."], "values": {"plasma_frequency_eV": 5.81, "rms_fermi_velocity_1e5_m_per_s": 4.72, "resistivity_times_mean_free_path_1e-16_ohm_m2": 7.45, "lowest_plasma_frequency_eV": 4.43, "highest_plasma_frequency_eV": 6.39, "resistivity_times_mean_free_path_along_best_axis_1e-16_ohm_m2": 6.16, "resistivity_times_mean_free_path_along_worst_axis_1e-16_ohm_m2": 12.8}, "structure": {"cell": {"a": 3.27, "c": 13.046}, "sites": [["Ta", "2g", 0, 0, 0.13], ["Ta", "2g", 0, 0, 0.3807], ["Nb", "1c", 0.5, 0.5, 0], ["Nb", "2h", 0.5, 0.5, 0.2547], ["Rh", "1d", 0.5, 0.5, 0.5]], "relaxed_in": "r²SCAN", "starting_structure": "a calculated one from the Alexandria database"}, "ground_state": {"method": "r²SCAN", "program": "dft", "energy_above_hull_meV_per_atom": 56, "magnetic_order": "none"}, "notes_on_the_results": {"notes": ["The plasma frequency is 6.39 eV in the ab plane and 4.43 along c, with a root mean square of 5.81. On their own k-mesh, these sums have 1.01 states per eV and atom at the Fermi level.", "The resistivity times λ is 6.16 × 10⁻¹⁶ Ω m² in the ab plane and 12.8 along c, with a harmonic mean of 7.45."]}, "run_times": {"this_property": ["r²SCAN single point with band energies, 2 runs (8 atoms, 288 k-points): 17 s (bands at 70 k-points) and 24 s (bands at 156 k-points) on 4 vCPUs (AMD EPYC).", "r²SCAN single point with band energies, 5 runs (8 atoms, 288 k-points): from 11 s (bands at 360 k-points) to 17 s (bands at 900 k-points) on 16 vCPUs (AMD EPYC), summing to 71 s.", "BoltzTraP2, band interpolation and Boltzmann transport, 4 runs (8 atoms): from 6 s (11 bands, 70 irreducible k-points) to 11 s (11 bands, 900 irreducible k-points) on 4 vCPUs (AMD EPYC), summing to 31 s.", "Together these used 24 vCPU-minutes."]}}